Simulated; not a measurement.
{"formula": "FrV(PO4)2", "space_group": "C2/m", "property": "electric field gradients and quadrupole couplings", "method": {"name": "r²SCAN+U (U = 1 eV on V)", "program": "dft", "known_error": "In our tests on 74 crystals, none a known magnet or with a U, 83 quadrupole couplings lay typically 10% from the measured ones, but small ones can be far off, and in four salts with nearly degenerate d orbitals Fe's Mössbauer splittings were mostly 1.6 to 3 times too large."}, "notes": ["The gradients are for atoms at rest. Vzz is the tensor's principal value of largest size. A coupling is the size of eQVzz/h, for the isotope's tabulated quadrupole moment Q (Stone, IAEA, INDC(NDS)-0833, 2021). A site's number counts its element's sites in the structure's order.", "We haven't compared a gradient at Fr with measurement, so the known error doesn't cover it.", "The values leave out spin–orbit coupling.", "The remaining notes are on the crystal's structure and ground state.", "Nearly all the compounds of Fr from which the hull is built are copies of like elements' compounds, so a missing competing phase is likelier than usual.", "In our tests on oxides, the gap in r²SCAN with a U missed measured ones by 0.5 eV on average, and was about as often too wide as too narrow."], "caution": "Some of these results are doubtful; see the notes after them.", "structure": {"cell": {"a": 8.251, "b": 5.124, "c": 9.027, "beta": 95.02}, "sites": [["Fr", "2a", 0, 0, 0], ["V", "2c", 0, 0, 0.5], ["P", "4i", 0.3665, 0, 0.6761], ["O", "4i", 0.2176, 0, 0.557], ["O", "4i", 0.3212, 0, 0.8314], ["O", "8j", 0.0298, 0.2573, 0.3572]], "relaxed_in": "r²SCAN+U (U = 1 eV on V)", "starting_structure": "a guess, made by putting other elements into another crystal's structure, with its cell estimated from like compounds, by learned potentials and a fit to DFT's volumes"}, "values": {"sites": {"Fr": {"Vzz_1e21_V_per_m2": 7.09, "asymmetry": 0.75}, "V": {"Vzz_1e21_V_per_m2": 2.32, "asymmetry": 0.87, "Vzz_axis": "at 89° to its shortest bond (to O)", "isotope": "51V", "quadrupole_coupling_size_MHz": 2.92, "highest_NQR_line_MHz": 0.575}, "P": {"Vzz_1e21_V_per_m2": -4.87, "asymmetry": 0.29}, "O1": {"Vzz_1e21_V_per_m2": 9.39, "asymmetry": 0.02, "isotope": "17O", "quadrupole_coupling_size_MHz": 5.81, "highest_NQR_line_MHz": 1.74}, "O2": {"Vzz_1e21_V_per_m2": 7.12, "asymmetry": 0.07, "isotope": "17O", "quadrupole_coupling_size_MHz": 4.41, "highest_NQR_line_MHz": 1.32}, "O3": {"Vzz_1e21_V_per_m2": 9.61, "asymmetry": 0.12, "isotope": "17O", "quadrupole_coupling_size_MHz": 5.95, "highest_NQR_line_MHz": 1.78}}}, "ground_state": {"method": "r²SCAN+U", "program": "dft", "energy_above_hull_meV_per_atom": 21, "magnetic_order": "none"}, "notes_on_the_results": {"notes": ["By Löwdin's projections, V's d orbitals hold 3.03 electrons, and dxy + dx²−y² − (dxz + dyz)/2 − dz² is +0.06, with z along the axis of Vzz. These counts move charge from anions to cations, so they compare only between sites with like neighbours, and to about 0.03 electron. A positive imbalance makes Vzz more positive, but uneven p orbitals, which aren't counted, often outweigh it.", "Where the asymmetry is near 1, Vzz's sign and axis say little."]}, "run_times": {"this_property": ["r²SCAN+U single point with electric field gradients (12 atoms, 200 k-points): 50 s on 4 vCPUs (Intel Xeon).", "r²SCAN+U single point (12 atoms, 200 k-points): 78 s on 4 vCPUs (Intel Xeon).", "Together these used 8.5 vCPU-minutes."]}}